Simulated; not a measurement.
{"formula": "LiSr3IrO6", "space_group": "C2/c", "property": "dielectric response", "method": {"name": "r²SCAN finite displacements for the vibrations and the Born charges, by forces and Berry phases, and HSE06 perturbation theory for the electronic permittivity, at 0 K, in its magnetic order", "program": "dft", "known_error": "In our tests of this method on magnetic insulators in which HSE06 gave a value, most of them with a U, the electronic permittivity was typically 5% from the measured one (12 crystals, whose mean errors reached 10%), and the static one typically 7% (15, many measured at room temperature, whose mean errors reached 21%), but no tested crystal had a moment on a 4d or 5d metal."}, "notes": ["Perturbation theory here doesn't take r²SCAN with spin, so the electronic permittivity is HSE06's, on the same structure.", "The indices and the reflectance, at normal incidence, hold well below the gap and above the vibrations, and the polarisability is by Clausius and Mossotti's relation. A single permittivity is a mean over directions, and the single index and the reflectance follow from the mean electronic permittivity. The principal indices are listed lowest first, and the birefringence is their spread.", "Tensors have x along a and y in the plane of a and b, and a Born tensor is that of the atom at its site's listed position, with a row for each direction of the field. An element's sites are numbered in the structure's order.", "The listed frequencies are harmonic, at Γ and transverse, with each degenerate set given once. Stability away from Γ wasn't calculated.", "The values leave out spin–orbit coupling.", "The remaining notes are on the crystal's structure and ground state.", "The magnetic orders were compared without spin–orbit coupling, which is strong on Ir, and can change which is lowest.", "r²SCAN can choose the wrong magnetic order, or give one to a crystal that really has none."], "caution": "Some of these results are doubtful; see the notes after them.", "structure": {"cell": {"a": 9.163, "b": 9.646, "c": 6.757, "beta": 92.5}, "sites": [["Li", "4e", 0, 0.7391, 0.25], ["Sr", "4e", 0, 0.3924, 0.25], ["Sr", "8f", 0.1842, 0.0713, 0.3934], ["Ir", "4c", 0.25, 0.25, 0], ["O", "8f", 0.0721, 0.1524, 0.0553], ["O", "8f", 0.1297, 0.4138, 0.9137], ["O", "8f", 0.2264, 0.1843, 0.7184]], "relaxed_in": "r²SCAN", "starting_structure": "a calculated one from the Materials Project"}, "values": {"static_permittivity": 13.7, "electronic_permittivity": 4.36, "ionic_permittivity": 9.38, "refractive_index": 2.09, "principal_refractive_indices": [2.078, 2.083, 2.105], "birefringence": 0.026, "reflectance_below_the_gap": 0.124, "electronic_polarisability_Å3_per_formula_unit": 18.8, "static_permittivity_tensor": [[14.2, 0, -0.1], [0, 13.1, 0], [-0.1, 0, 13.9]], "electronic_permittivity_tensor": [[4.43, 0, -0.02], [0, 4.34, 0], [-0.02, 0, 4.32]], "born_charges_e": [{"site": "Li", "mean": 0.97, "tensor": [[1.29, 0, 0.62], [0, 0.57, 0], [0.46, 0, 1.05]]}, {"site": "Sr1", "mean": 2.66, "tensor": [[2.98, 0, -0.41], [0, 2.66, 0], [-0.27, 0, 2.35]]}, {"site": "Sr2", "mean": 2.65, "tensor": [[2.25, -0.28, -0.16], [-0.33, 2.87, -0.51], [-0.15, -0.22, 2.83]]}, {"site": "Ir", "mean": 4.52, "tensor": [[5.24, 0.77, -0.33], [0.77, 4.29, -0.91], [-0.04, -1.12, 4.03]]}, {"site": "O1", "mean": -2.43, "tensor": [[-3.29, -0.93, 0.48], [-0.81, -2.2, 0.15], [0.43, 0.36, -1.78]]}, {"site": "O2", "mean": -2.13, "tensor": [[-2.16, 0.75, -0.23], [0.7, -2.7, 0.56], [-0.36, 0.67, -1.53]]}, {"site": "O3", "mean": -2.17, "tensor": [[-1.55, -0.22, -0.03], [-0.1, -1.73, -0.62], [0, -0.6, -3.23]]}], "infrared_active_frequencies_cm-1": [108, 111, 117, 119, 124, 128, 147, 158, 162, 178, 197, 198, 223, 235, 264, 275, 296, 307, 310, 320, 329, 354, 369, 380, 384, 400, 427, 521, 529, 546, 571, 575, 605], "permittivity_that_each_adds": [0.02, 0.0, 0.09, 0.01, 0.0, 0.11, 0.6, 0.64, 0.99, 0.04, 0.71, 0.68, 0.75, 0.04, 1.35, 0.11, 0.0, 0.25, 0.03, 0.58, 0.49, 0.01, 0.0, 0.09, 0.15, 0.12, 0.0, 0.12, 0.49, 0.19, 0.4, 0.16, 0.16], "other_optical_frequencies_cm-1": [116, 119, 120, 125, 147, 150, 169, 169, 178, 192, 195, 195, 197, 201, 219, 259, 265, 289, 326, 341, 353, 378, 384, 394, 561, 574, 604, 621, 635, 689], "highest_polar_longitudinal_frequency_cm-1": 693}, "ground_state": {"method": "r²SCAN", "program": "dft", "energy_above_hull_meV_per_atom": 0, "magnetic_order": "antiferromagnetic"}, "notes_on_the_results": {"notes": ["Of the 9.38 that the ions add to the mean permittivity, 1.35 comes from the vibration at 264 cm⁻¹ (kinetic energy 48% Li and 47% O) and 0.99 from that at 162 cm⁻¹ (42% Sr, 40% Ir and 11% O). The lowest vibration that adds 0.1 or more is at 128 cm⁻¹ (51% Ir, 37% Sr and 12% O), and adds 0.11. The polar vibrations' mean frequency, weighted by what each adds and taken over inverse squares, is 217 cm⁻¹.", "The lowest optical vibration's kinetic energy is 78% Sr and 17% Ir, and the highest one's 100% O.", "Where the gap without exact exchange is narrow or closed, as it is here, HSE06's electronic permittivity can be far off.", "Whether it has a gap depends on its magnetic state, since it is a metal in at least one other that was tried.", "The structure's symmetry forbids piezoelectricity.", "For comparison, the crystal was relaxed again and calculated wholly in PBEsol, with a U of 2.5 eV on Ir. Its volume there is 1.9% smaller. Its gap on the k-mesh is then 0.49 eV. That gives a mean electronic permittivity of 7.57 and a static one of 17.2, with the lowest vibration at 107 cm⁻¹. That relaxation, and any run in PBEsol with phonons or Berry phases, count in this record's times, but not in its values.", "The remaining notes are on the crystal's structure and ground state.", "The crystal's relaxation began in space group R-3c with 22 atoms in the primitive cell, and didn't keep that symmetry.", "Against the structure on which the magnetic orders were first compared, the lowest one's relaxation strains the crystal by up to 1.3% and shifts atoms by up to 0.11 Å.", "The ground state's band edges weren't searched for again with spin–orbit coupling, so its gap with that may be too wide.", "Without a U, the gap in r²SCAN of a compound with moments on an open d shell can be several times too narrow.", "By the formula's charges, its Ir has four 5d electrons, and in an octahedron spin–orbit coupling usually leaves such an ion with no moment (J = 0). So the real crystal may well have no moments on Ir, and no order of them. In our tests K₂OsBr₆ and Ba₂YIrO₆ kept their moments even with the coupling, though both are really non-magnetic (Warzanowski et al., doi:10.1103/PhysRevB.108.125120, 2023; and Hammerath et al., arXiv:1707.06027, 2017)."]}, "run_times": {"this_property": ["r²SCAN finite-difference Γ-point phonons with their ground state (44 atoms, 72 k-points, spin-polarised): 43 min on 16 vCPUs (Intel Xeon).", "r²SCAN single point with Berry-phase polarisation, 34 runs (44 atoms, 96 k-points, spin-polarised): 40 s to 3.2 min each on 16 vCPUs (AMD EPYC), summing to 84 min.", "HSE06 single point (44 atoms, 16 k-points, spin-polarised): 2.1 min on 16 vCPUs (AMD EPYC).", "HSE06 DFPT permittivity and Born charges with their ground state (44 atoms, 16 k-points, further k-points of its own for the field's response, spin-polarised): 16 min on 32 vCPUs (AMD EPYC).", "PBEsol+U single point, 4 runs (44 atoms, spin-polarised): from 9 s (16 k-points) to 33 s (72 k-points) on 16 vCPUs (AMD EPYC), summing to 80 s.", "PBEsol+U search for the lowest filling of the orbitals (44 atoms, 6 k-points, spin-polarised, light settings): 4.1 min on 4 vCPUs (AMD EPYC).", "PBEsol+U relaxation (44 atoms, 45 k-points, spin-polarised, 8 steps): 44 s on 16 vCPUs (AMD EPYC).", "PBEsol+U single point with band energies, 3 runs (44 atoms, 72 k-points, spin-polarised): from 38 s (bands at 19 k-points) to 98 s (bands at 88 k-points) on 16 vCPUs (AMD EPYC), summing to 3.0 min.", "PBEsol+U DFPT Γ-point phonons, permittivity and Born charges with their ground state (44 atoms, 72 k-points, further k-points of its own for the field's response, spin-polarised): 18 min on 16 vCPUs (AMD EPYC).", "Together these used 49 vCPU-hours."]}}